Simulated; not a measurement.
{"formula": "Cu2CdGeSe4", "space_group": "I-42m", "property": "phonon-limited carrier mobility", "of": {"carriers": "holes"}, "method": {"name": "An attempt at the Boltzmann equation with all phonons and electron–phonon matrix elements in PBEsol at the structure given", "program": "ABINIT 10.8.3"}, "notes": ["The remaining notes are on the crystal's structure and ground state.", "r²SCAN puts Cu's and Ag's filled d levels too high, so such a compound's gap is typically 0.6 to 1.1 eV too narrow, and can close."], "caution": "Some of these results are doubtful; see the notes after them.", "structure": {"cell": {"a": 5.774, "c": 11.083}, "sites": [["Cu", "4d", 0, 0.5, 0.25], ["Cd", "2a", 0, 0, 0], ["Ge", "2b", 0, 0, 0.5], ["Se", "8i", 0.2306, 0.2306, 0.3647]], "relaxed_in": "r²SCAN", "starting_structure": "a calculated one from the Materials Project"}, "values": {"drift_mobility_300K_cm2_per_V_s": null}, "ground_state": {"method": "r²SCAN", "program": "our DFT code", "energy_above_hull_meV_per_atom": 3, "magnetic_order": "none"}, "notes_on_the_results": {"notes": ["No value is given, since we calculate the scattering in PBEsol, in which this crystal's valence and conduction bands overlap or lie under 0.1 eV apart, or else meet once spin–orbit coupling is added.", "The remaining notes are on the crystal's structure and ground state.", "Learned potentials relaxed some other structures of this formula and put them higher, and DFT didn't calculate them, so one may still be lower."], "on_the_method": {"known_error": "It leaves out defects, dopants, polarons and two-phonon scattering, and our tests, in which ten mobilities came out 0.7 to 3.2 times those measured, had no run that failed a check, as this one did."}}, "run_times": {"this_property": ["ABINIT, PBEsol search for band valleys with its ground state (8 atoms): 8.0 min on 32 vCPUs (Intel Xeon)."]}}